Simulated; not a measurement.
{"formula": "Rb3Li2RhF9", "space_group": "P-3m1", "property": "refractive index and optical absorption", "method": {"name": "r²SCAN by independent particles, moved to HSE06's gap, without excitons, local fields, phonons or spin–orbit coupling", "program": "dft", "known_error": "We have no test on magnets, and in our tests on 54 other crystals with direct gaps over 1.2 eV, it missed the refractive index measured below the gap by 3% on average."}, "notes": ["The onsets share the error of HSE06's gap. In our one test on a magnet of a 4d or 5d metal HSE06's gap was about 2 eV wider than the measured one, and in 44 magnetic insulators of 3d metals it missed by 0.7 eV on average.", "The remaining notes are on the crystal's structure and ground state.", "r²SCAN can choose the wrong magnetic order, or give one to a crystal that really has none."], "caution": "Some of these results are doubtful; see the notes after them.", "values": {"refractive_index_at_long_wavelengths": 1.55, "electronic_permittivity": 2.4, "refractive_index_at_589_nm": 1.59, "refractive_index_at_589_nm_by_polarisation": {"across c": 1.6, "along c": 1.57}, "birefringence_at_long_wavelengths": 0.001, "birefringence_at_589_nm": 0.027, "abbe_number": null, "onset_of_direct_absorption_at_1_per_μm_eV": 2.36, "onset_above_band_gap_eV": 0.09, "onset_of_direct_absorption_at_10_per_μm_eV": 5.15, "direct_absorption_at_589_nm_per_μm": 0, "efficiency_of_an_ideal_solar_cell_0.5_μm_thick_by_direct_absorption_percent": 4.8}, "structure": {"cell": {"a": 5.883, "c": 7.478}, "sites": [["Rb", "1a", 0, 0, 0], ["Rb", "2d", "1/3", "2/3", 0.3132], ["Li", "2d", "1/3", "2/3", 0.9082], ["Rh", "1b", 0, 0, 0.5], ["F", "3e", 0.5, 0, 0], ["F", "6i", 0.1538, 0.8462, 0.6487]], "relaxed_in": "r²SCAN", "starting_structure": "a calculated one from the Alexandria database"}, "ground_state": {"method": "r²SCAN", "program": "dft", "energy_above_hull_meV_per_atom": 22, "magnetic_order": "ferromagnetic", "kind_of_order_is_decided_in_this_method": false}, "notes_on_the_results": {"notes": ["Every transition is moved up by 1.84 eV, which makes the least direct gap 2.36 eV, as in HSE06. The band gap in HSE06 is 2.27 eV, and without phonons nothing is absorbed between the two.", "The transition across r²SCAN's least direct gap, at M, is forbidden or nearly so: its Kane energy 2|p|²/m is under 0.01 eV. No transition at that point up to 3.0 eV higher has a mean Kane energy of 1 eV.", "Some polarisation reaches 1 per μm at 2.36 eV, but from 2.51 to 3.40 eV none does, and only at 3.43 eV do they all. By axis, it is first reached at 2.36 eV across c and 3.40 eV along c. In between, the strongest absorption falls back to 0.00 per μm, at 2.65 eV.", "Up to 9 eV, the mean ε₂, smoothed by 0.1 eV, has 5 peaks, of which the lowest in energy and the most prominent are 0.14 at 3.5 eV, 2.1 at 5.3 eV, 2.7 at 7.9 eV and 5.0 at 8.8 eV.", "The mean index doesn't rise from 656 nm to 486, where it is 1.58 and 1.50, so it has no Abbe number.", "Sunlight (AM1.5G) offers 9.4 mA/cm² above the band gap of 2.27 eV, of which a film 500 nm thick on a mirror, with no reflection at its front, absorbs 2.7 by direct transitions. With only the radiative loss of a perfect absorber with that gap, a film's efficiency would be 4.8%. That is as uncertain as the absorption near the edge.", "The shift exceeds the gap that it corrects, so the strength of the absorption near the edge is uncertain. Where that absorption is strong, the index is uncertain too, even at long wavelengths. In a magnet one shift for all transitions is crude, and those within an ion's own shell, which colour many such crystals, are missing.", "A weaker band lies below the main absorption, and the onset at 1 per μm may be either's.", "The remaining notes are on the crystal's structure and ground state.", "The magnetic order is undecided, since the lowest states are too close to rank with confidence.", "Without a U, the gap in r²SCAN of a compound with moments on an open d shell can be several times too narrow.", "The ground state leaves out spin–orbit coupling, which is strong on Rh, and can change or remove the moments, and with them the order and any gap."]}, "run_times": {"this_property": ["HSE06 single point with band energies (15 atoms, 36 k-points, bands at 3 k-points, spin-polarised): 63 s on 16 vCPUs (Intel Xeon).", "r²SCAN single point with independent-particle optics (15 atoms, 288 k-points, 110 bands, k·p interpolation between the k-points, spin-polarised): 59 s on 16 vCPUs (Intel Xeon).", "r²SCAN single point with independent-particle optics (15 atoms, 288 k-points, 1 k-point for the optics, 25 empty bands, spin-polarised): 38 s on 16 vCPUs (Intel Xeon).", "Together these used 43 vCPU-minutes."]}}